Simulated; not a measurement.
{"property": "core-level binding energies and their shifts (XPS)", "surface": "bare TiN(100)", "species": "tBuCOOH (pivalic acid), after a reaction on the surface. It is split into C5H9O2 (bonded to the surface's Ti) and H (bonded to the surface's Ti). Within the adsorbate 1 O–H bond opened.", "structure_from": "r²SCAN+rVV10 in our DFT code relaxed it, after a search with a learned potential. That search was for the whole adsorbate and met this product on the way, so other products may lie lower, and the barrier to it wasn't calculated. In that functional it lies at -2.58 eV from the clean slab and the free adsorbate.", "series": ["Core levels of the products of the adsorption of the carboxylic acids, RCOOH, on bare TiN(100), changing the group R", "Core levels of the products of the adsorption of tBuCOOH on the metals, nitrides and oxides that meet in selective deposition, changing the surface"], "slab": "The slab was cut from the bulk crystal, with 4 atomic layers. The lowest 2 are held at the bulk's places. Here its cell has 52 Ti, 52 N, 5 C, 2 O and 10 H in all, on 1.16 nm², which makes 0.86 of the added species per nm².", "definition": "A binding energy is the energy that takes one electron out of that atom's core shell, with the other electrons relaxed and the nuclei held, as in the main line of an X-ray photoelectron spectrum (XPS). It counts from the Fermi level. For a shift from a gas, the clean face's work function is added. A shift is this line less the other, so that a positive one is a higher binding energy. Its initial-state part is the change in the depth of the shell's Kohn–Sham level without a hole, and its final-state part is the rest, which is negative where the hole is better screened. Satellites, multiplets and vibrations are left out.", "method": "Plane-wave PAW DFT in VASP 6.6.1, in r²SCAN, RPBE and PBEsol, all on that one structure, with a cutoff of 450 eV, real-space projectors, Gaussian smearing of 0.15 eV, a Γ-centred 3×3 mesh, and the Coulomb kernel cut off across the vacuum. The PAW files are Ti_sv, N_GW, C, O and H. Each energy is the difference of two self-consistent total energies, with and without the hole (ΔSCF). The hole is spherical and has no spin, and the rest of the core is frozen. The runs have no spin. The electron goes to the Fermi level. Our own classical correction, for a charge and its mirror image with the calculated dipole, takes out the repulsion of the hole's periodic images. Charges are Bader's, from critic2, and count the hole's own. They're only a rough guide to a shift, since a hole makes its atom's basin swell, and the border between two atoms of one element moves easily. So a species' gain of Bader electrons overstates what the hole draws from the slab, most of all where its atom is bonded to the surface. A bond here is a distance within about 0.4 Å of the sum of two covalent radii.", "scale": "The calculation gives only differences, so each functional is made to match one measured line of each element, which no shift depends on: O 1s at 539.9 eV in H2O gas (as given by Ozaki et al., 2016); C 1s at 290.84 eV in CH4 gas (as given by Wang and Chong, 2025); Ti 2p3/2 at 453.8 eV from the Fermi level in titanium (as given by the X-Ray Data Booklet); N 1s at 405.52 eV in NH3 gas (as given by Jana and Herbert, 2023).", "known_errors": "Our lab check was on faces of metals, clean and with atoms or small molecules. r²SCAN missed 19 measured shifts of the substrate's own top atoms by 0.07 eV on average, or 20% of their mean size (RPBE by 0.06 eV and PBEsol by 0.06 eV), and by 0.1 at most, and had the right sign in 15 of the 15 of 0.2 eV or more. It missed 34 binding energies by 0.20 eV on average, or 0.05% (RPBE by 0.26 eV and PBEsol by 0.27 eV), and by 0.7 at most. In a change of those from one species or surface to another it missed by 0.29 eV, or 23% of the changes' mean size. That met our own marks. It had no case like this one, with such a species on this sort of substrate, so these values' errors may be larger. The scale of Ti is set in a metallic crystal, and carries over to other materials less well. On such scales r²SCAN's binding energies of gases were off from measurements by -0.1 to +0.1 eV for Sn, -1.2 to -0.3 eV for Ti, -1.1 to -0.3 eV for Cr, +0.3 to +0.4 eV for Fe and +0.2 to +0.9 eV for Co (at most 0.3%), and no other element was tested. A distance between such a line and another element's has that error too, and shifts between like compounds should be surer. On the molecules by which we chose the PAW files, r²SCAN's shifts differed on average from those of all-electron PySCF, whose whole core relaxes, by 0.03 eV for O (2%; 8 molecules; 0.05 eV in the final-state part alone), 0.05 eV for C (1%; 10 molecules; 0.03 eV in the final-state part alone), 0.09 eV for Ti (3%; 3 molecules; 0.10 eV in the final-state part alone) and 0.04 eV for N (1%; 8 molecules; 0.02 eV in the final-state part alone). In tests on Al, Cu or Ru, a line moved by 0.02 eV on average and 0.07 at most with the holes twice as far apart, at the same coverage (6 holes, in PBEsol); by 0.01 eV on average and 0.02 at most with a finer k-mesh (6 holes, in PBEsol); by 0.04 eV on average and 0.14 at most with a cutoff of 600 eV and exact projectors (6 holes, in r²SCAN). At the top of a tall species the holes' distance moved one by 0.11 eV. No thicker slab of a metal was tested. No shift of a surface species from a free molecule was checked against measurements, and such a one also has the error of the face's vacuum level. The lines are for this coverage, and include the field of the species in the other cells. In three PBEsol tests outside metals, a quarter of the coverage moved a line by 0.14 to 0.37 eV, or 14 to 27% of the species' change to the vacuum level. A line also depends on its structure: bonds 0.02 Å shorter moved one molecule's Hf 4f by 0.22 eV.", "substrate": {"about": "Its own lines are of a hole in a supercell of 128 atoms of the bulk crystal, at the slab's calculated lattice. The scales' crystals have lattices of their own, so even a pure metal's line can differ a little from the one that sets its scale.", "binding_energy_eV": {"Ti 2p3/2": {"r²SCAN": 454.73, "RPBE": 454.75, "PBEsol": 454.76}, "N 1s": {"r²SCAN": 397.22, "RPBE": 397.22, "PBEsol": 397.43}}, "clean_face's_work_function_eV": {"r²SCAN": 2.71, "RPBE": 2.63, "PBEsol": 2.91}, "work_function_with_the_species_in_r²SCAN_eV": 3.25}, "lines": [{"line": "O 1s", "atom": "O1", "which_is": "O in C5H9O2, bonded to C, and to Ti of the surface", "atoms_like_it_with_itself": 2, "bond_lengths_ang": {"C": [1.27], "surface Ti": [2.06]}, "height_over_the_clean_face's_outermost_heavy_atom_ang": 2.0, "binding_energy_eV": {"r²SCAN": 532.02, "RPBE": 531.84, "PBEsol": 531.96}, "shifts": [{"from": "free tBuCOOH's O bonded to C", "eV": {"r²SCAN": -3.11, "RPBE": -3.25, "PBEsol": -3.05}, "initial-state_part_in_r²SCAN_eV": -0.38, "final-state_part_in_r²SCAN_eV": -2.73}], "in_r²SCAN": {"bader_charge_without_and_with_the_hole_e": [-1.25, -0.76], "species'_gain_of_bader_electrons_with_the_hole": 0.53, "correction_for_the_hole's_images_already_included_eV": -0.03}}, {"line": "C 1s", "atom": "C2", "which_is": "C in C5H9O2, bonded to 2 O and C", "atoms_like_it_with_itself": 1, "bond_lengths_ang": {"O": [1.26, 1.27], "C": [1.52]}, "height_over_the_clean_face's_outermost_heavy_atom_ang": 2.6, "binding_energy_eV": {"r²SCAN": 287.47, "RPBE": 287.24, "PBEsol": 287.36}, "shifts": [{"from": "free tBuCOOH's C bonded to 2 O and C", "eV": {"r²SCAN": -4.4, "RPBE": -4.43, "PBEsol": -4.24}, "initial-state_part_in_r²SCAN_eV": -0.72, "final-state_part_in_r²SCAN_eV": -3.68}], "in_r²SCAN": {"bader_charge_without_and_with_the_hole_e": [1.63, 0.42], "species'_gain_of_bader_electrons_with_the_hole": 0.91, "correction_for_the_hole's_images_already_included_eV": 0.0}}, {"line": "C 1s", "atom": "C3", "which_is": "C in C5H9O2, bonded to 4 C", "atoms_like_it_with_itself": 1, "bond_lengths_ang": {"C": [1.52, 1.52, 1.53, 1.54]}, "height_over_the_clean_face's_outermost_heavy_atom_ang": 4.1, "doubt": "With a hole in every cell the work function is under 2 eV, so the species probably draws too many electrons. In one such test, putting the holes twice as far apart cut those by 30%, and the line by 0.11 eV. The hole draws much of an electron from the slab, although it lies over 4 Å above the surface. That state may be weak in a spectrum, whose main line would then lie higher.", "binding_energy_eV": {"r²SCAN": 286.24, "RPBE": 286.25, "PBEsol": 286.19}, "shifts": [{"from": "free tBuCOOH's C bonded to 4 C", "eV": {"r²SCAN": -2.35, "RPBE": -2.35, "PBEsol": -2.32}, "initial-state_part_in_r²SCAN_eV": -0.93, "final-state_part_in_r²SCAN_eV": -1.42}], "in_r²SCAN": {"bader_charge_without_and_with_the_hole_e": [0.07, -0.98], "species'_gain_of_bader_electrons_with_the_hole": 0.41, "correction_for_the_hole's_images_already_included_eV": -0.27}}, {"line": "C 1s", "atom": "C4", "which_is": "C in C5H9O2, bonded to 3 H and C", "atoms_like_it_with_itself": 3, "bond_lengths_ang": {"H": [1.09, 1.09, 1.09], "C": [1.54]}, "height_over_the_clean_face's_outermost_heavy_atom_ang": 4.3, "doubt": "With a hole in every cell the work function is under 2 eV, so the species probably draws too many electrons. In one such test, putting the holes twice as far apart cut those by 30%, and the line by 0.11 eV. The hole draws much of an electron from the slab, although it lies over 4 Å above the surface. That state may be weak in a spectrum, whose main line would then lie higher.", "binding_energy_eV": {"r²SCAN": 285.82, "RPBE": 285.72, "PBEsol": 285.63}, "shifts": [{"from": "free tBuCOOH's C bonded to 3 H and C (the mean of 3 such atoms, at 290.60 eV in r²SCAN, which lie from 290.44 to 290.69)", "eV": {"r²SCAN": -2.08, "RPBE": -2.2, "PBEsol": -2.09}, "initial-state_part_in_r²SCAN_eV": -0.85, "final-state_part_in_r²SCAN_eV": -1.23}], "in_r²SCAN": {"bader_charge_without_and_with_the_hole_e": [-0.05, -1.13], "species'_gain_of_bader_electrons_with_the_hole": 0.47, "range_of_the_like_atoms'_initial-state_shifts_from_this_one_eV": [-0.14, 0.12], "correction_for_the_hole's_images_already_included_eV": -0.14}}, {"line": "Ti 2p3/2", "atom": "Ti5", "which_is": "surface Ti bonded to 5 N, and to O of the species", "atoms_like_it_with_itself": 2, "bond_lengths_ang": {"N": [2.12, 2.12, 2.12, 2.13, 2.13], "species O": [2.06]}, "height_over_the_clean_face's_outermost_heavy_atom_ang": 0.0, "binding_energy_eV": {"r²SCAN": 455.14, "RPBE": 455.1, "PBEsol": 455.09}, "shifts": [{"from": "the substrate's own line", "eV": {"r²SCAN": 0.41, "RPBE": 0.35, "PBEsol": 0.34}, "initial-state_part_in_r²SCAN_eV": 0.49, "final-state_part_in_r²SCAN_eV": -0.08}], "in_r²SCAN": {"bader_charge_without_and_with_the_hole_e": [1.95, 1.57], "correction_for_the_hole's_images_already_included_eV": 0.0}}, {"line": "Ti 2p3/2", "atom": "Ti6", "which_is": "surface Ti bonded to H and 5 N", "atoms_like_it_with_itself": 1, "bond_lengths_ang": {"H": [1.76], "N": [2.11, 2.11, 2.12, 2.13, 2.22]}, "height_over_the_clean_face's_outermost_heavy_atom_ang": 0.1, "binding_energy_eV": {"r²SCAN": 455.02, "RPBE": 454.95, "PBEsol": 454.89}, "shifts": [{"from": "the substrate's own line", "eV": {"r²SCAN": 0.29, "RPBE": 0.19, "PBEsol": 0.14}, "initial-state_part_in_r²SCAN_eV": 0.22, "final-state_part_in_r²SCAN_eV": 0.07}], "in_r²SCAN": {"bader_charge_without_and_with_the_hole_e": [1.89, 1.51], "correction_for_the_hole's_images_already_included_eV": 0.0}}], "agreement_of_the_functionals": {"shifts_whose_sign_they_agree_on": 6, "shifts_whose_sign_they_disagree_on": 0, "their_mean_span": "0.13 eV, or 6% of the shifts' mean size"}, "clean_face's_top_atoms'_binding_energies_in_r²SCAN_eV": ["Ti bonded to 5 N, 0.2 Å deep: 454.80", "Ti bonded to 6 N, 2.2 Å deep: 454.55"], "structure": {"about": "In Å, with z along the outward normal. The atoms with lines are numbered, and the rest of the species and the slab's nearest atoms follow.", "cell_ang": [[10.77, 0.0, 0.0], [0.0, 10.77, 0.0], [0.0, 0.0, 23.0]], "atoms": ["O1 0.00 0.00 0.00", "C2 -0.90 0.69 0.58", "C3 -0.72 0.93 2.07", "C4 0.61 1.68 2.24", "Ti5 -2.19 1.41 -2.02", "Ti6 -0.53 3.91 -1.96", "C -0.65 -0.43 2.78", "C -1.86 1.77 2.63", "O -1.91 1.18 0.00", "H 0.17 -1.04 2.38", "H -1.58 -0.98 2.66", "H -0.48 -0.28 3.85", "H 0.78 1.88 3.30", "H 1.44 1.08 1.87", "H 0.59 2.63 1.71", "H -2.82 1.27 2.50", "H -1.70 1.94 3.70", "H -1.91 2.73 2.12", "H -0.49 3.93 -0.20", "Ti 0.27 -0.25 -2.02", "N -0.11 1.85 -2.11", "N -0.96 5.98 -2.06", "N -2.20 1.41 -4.14", "N 1.55 4.32 -2.06", "N -4.28 0.99 -2.04", "N -2.62 3.49 -2.05", "N -1.80 -0.69 -2.11", "N -0.54 3.89 -4.17", "Ti 1.11 6.38 -2.17", "Ti -4.68 3.06 -2.17", "Ti -3.02 5.55 -2.17", "Ti -0.15 1.84 -4.17", "Ti 1.94 2.24 -2.17", "Ti -3.86 -1.08 -2.18", "Ti -1.77 -0.63 -4.19", "Ti -4.25 1.00 -4.18", "Ti -2.58 3.47 -4.18", "Ti -0.95 5.94 -4.19", "Ti 1.50 4.31 -4.18", "N 2.36 0.17 -2.04", "N 0.70 8.45 -2.03"]}, "run_times": ["the ground state of a slab in VASP, in PBEsol and then RPBE and then r²SCAN (121 atoms): 2,528 s on 16 vCPUs (Intel Xeon).", "a core hole of a slab in VASP, in PBEsol and then RPBE and then r²SCAN, 6 runs (121 atoms): 2,648 to 5,061 s each on 16 vCPUs (AMD EPYC)."]}